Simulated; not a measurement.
{"formula": "KZrF5·H2O", "space_group": "P2_1/c", "property": "spin–orbit splittings at the band edges", "method": {"name": "r²SCAN with spin–orbit coupling", "program": "dft", "known_error": "In our tests on 11 semiconductors with no atom heavier than tellurium, r²SCAN's split-off energies were typically 5% under the measured ones (in Carrier and Wei, arXiv:cond-mat/0403409), while its gaps are usually too narrow, and its spin splittings have had only one test against measurement (Sakano et al., arXiv:1205.3005)."}, "notes": ["The bands, and so the gap, were made self-consistent with spin–orbit coupling, with no atom moved.", "The crystal has an inversion, which with time reversal keeps every level twofold, so no band's spins are split.", "Coordinates of k are in the reciprocal axes of the conventional cell.", "The remaining notes are on the crystal's structure and ground state.", "The gap of a halide in r²SCAN is typically 25 to 35% too narrow, by our tests."], "values": {"r²SCAN_gap_without_the_coupling_eV": 6.78, "r²SCAN_gap_with_the_coupling_eV": 6.78, "valence_top_at": "zone-boundary point k = (0.5, 0, 0)", "conduction_bottom_at": "Γ", "valence_spin_splitting_meV": 0, "valence_spin_splitting_coefficient_α_eV_Å": 0, "conduction_spin_splitting_meV": 0, "conduction_spin_splitting_coefficient_α_eV_Å": 0}, "structure": {"cell": {"a": 7.614, "b": 12.061, "c": 11.029, "beta": 99.04}, "sites": [["K", "4e", 0.2031, 0.0389, 0.1453], ["K", "4e", 0.2953, 0.0237, 0.6199], ["Zr", "4e", 0.023, 0.2344, 0.3768], ["Zr", "4e", 0.4697, 0.243, 0.3906], ["O", "4e", 0.1278, 0.6558, 0.7765], ["O", "4e", 0.3806, 0.6419, 0.4617], ["H", "4e", 0.0828, 0.6504, 0.8553], ["H", "4e", 0.2566, 0.6602, 0.7941], ["H", "4e", 0.2516, 0.6444, 0.454], ["H", "4e", 0.4133, 0.6449, 0.3793], ["F", "4e", 0.011, 0.1366, 0.5242], ["F", "4e", 0.0372, 0.6302, 0.5266], ["F", "4e", 0.0633, 0.6164, 0.2461], ["F", "4e", 0.21, 0.2027, 0.7715], ["F", "4e", 0.249, 0.1232, 0.3829], ["F", "4e", 0.253, 0.7209, 0.1142], ["F", "4e", 0.2806, 0.2025, 0.9961], ["F", "4e", 0.4477, 0.6306, 0.9782], ["F", "4e", 0.4685, 0.6241, 0.7064], ["F", "4e", 0.4888, 0.1423, 0.2457]], "relaxed_in": "r²SCAN", "starting_structure": "a measured one from the Crystallography Open Database"}, "ground_state": {"method": "r²SCAN", "program": "dft", "energy_above_hull_meV_per_atom": 1, "magnetic_order": "none"}, "notes_on_the_results": {"notes": ["Without the coupling, neither edge is a threefold level that lies clear of the other bands, so no split-off energy is given."]}, "run_times": {"this_property": ["r²SCAN+SOC single point with band energies (80 atoms, 12 k-points, with a search for the band edges over many further k-points): 82 s on 16 vCPUs (Intel Xeon)."]}}